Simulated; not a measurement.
{"formula": "CoRh14Pt", "space_group": "Amm2", "property": "magnetic ground state among collinear orders", "method": {"name": "r²SCAN", "program": "dft", "known_error": "On metals of V to Ni other than oxides and halides in our tests, it told rightly whether a magnet has a net moment or is an antiferromagnet in 82 of 96, made strong magnets' net moments 14% too large on average, and gave moments to 13 of 22 that have no magnetic order. Its competing phases and elements may have used any of our builds. Put on one zero, their energies agreed within 0.13 meV per atom in nine of ten, but about one magnetic run in fifty ended in another state."}, "notes": ["The moments are spins alone, and a site's is that within a sphere whose radius is about 0.4 of its atom's shortest bond.", "A label such as Rh1 counts that element's sites, in the structure's order.", "The values with spin–orbit coupling rest on a further run, with no atom moved and the spins started along c. All the others leave it out.", "r²SCAN puts the magnetic metals Cr, Fe and Co too low in energy beside many of their compounds, so one that has been made can seem unstable, most of all where that element is among its competing phases.", "Plain r²SCAN's moments in the antiferromagnetic metals that we tested were about right where the measured ones are large, but 1 to 2 μB too high where those are about 2 μB or less. Plain r²SCAN also gives moments, small or large, to many metals that have no magnetic order."], "caution": "Some of these results are doubtful; see the notes after them.", "structure": {"cell": {"a": 8.772, "b": 5.377, "c": 9.307}, "sites": [["Co", "2a", 0, 0, 0], ["Rh", "2b", 0.5, 0, 0.1665], ["Rh", "2b", 0.5, 0, 0.6663], ["Rh", "4c", 0.2476, 0, 0.8347], ["Rh", "4c", 0.2514, 0, 0.3326], ["Rh", "4d", 0, 0.2487, 0.2508], ["Rh", "4e", 0.5, 0.2493, 0.9169], ["Rh", "8f", 0.2497, 0.2474, 0.0838], ["Pt", "2a", 0, 0, 0.4998]], "relaxed_in": "r²SCAN", "starting_structure": "a calculated one from the Alexandria database"}, "values": {"magnetic_order": "antiferromagnetic", "kind_of_order_is_decided_in_this_method": true, "net_moment_μB_per_formula_unit": 0.0, "site_moments_μB": {"Co": [2.27, -2.27], "Rh1": [0.07, -0.07], "Rh2": [0.09, -0.09], "Rh3": [0.16, -0.16], "Rh4": [0.05, -0.05], "Rh5": [0.31, -0.31, 0.0], "Rh6": [0.07, -0.07, 0.03, -0.03], "Rh7": [0.16, -0.16]}, "with_spin_orbit": {"sizes_of_spin_moments_μB": {"Co": 2.26, "Rh": {"from": 0.01, "to": 0.3}}}, "without_it_on_the_same_k_points": {"sizes_of_spin_moments_μB": {"Co": 2.26, "Rh": {"from": 0.01, "to": 0.31}}}, "list_of_orders": [{"order": "spins opposed in none of the Co–Co pairs at 5.38 Å and all at 8.77 Å", "energy_meV_per_magnetic_atom": -16.1}, {"order": "the ground state's order (spins opposed in 2/3 of the Co–Co pairs at 5.38 Å and none at 8.77 Å)", "energy_meV_per_magnetic_atom": -15.0}, {"order": "spins opposed in 2/3 of the Co–Co pairs at 5.38 Å and all at 8.77 Å", "energy_meV_per_magnetic_atom": -8.7}, {"order": "parallel spins", "energy_meV_per_magnetic_atom": 0}]}, "ground_state": {"method": "r²SCAN", "program": "dft", "energy_above_hull_meV_per_atom": 37}, "notes_on_the_results": {"notes": ["By their coarse meshes of k-points, the list's energies can be several meV off.", "Spins are opposed in 2/3 of the Co–Co pairs at 5.38 Å. The spins form alternating (011) layers, 4.7 Å apart.", "This is the lowest state found from eight collinear starts. The list's distances and energies, per Co, are from rougher runs with fewer k-points, on the structure relaxed from parallel spins. With the two compared states relaxed and with the full k-points, this state lies 13.0 meV per Co below parallel spins. The order that is lowest in the list has no final run to set against this one, so the pattern of the opposed spins is in doubt. The list leaves out further states, from +16.1 up."]}}